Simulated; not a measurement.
{"formula": "Y2CoIrGa", "space_group": "Imm2", "property": "magnetocrystalline anisotropy and orbital moments", "method": {"name": "r²SCAN with spin–orbit coupling, in the projected form, by second variation, summed by tetrahedra", "program": "dft", "known_error": "On 20 ferromagnetic metals in our tests, given their measured structures and orders, it had the measured easy direction for 16 and the anisotropy constant within a factor of two for 10, but another order can reverse its sign. r²SCAN has no unique form for spins that can tilt. On 60 random magnets with small cells, in the DFT code but with smearing, older PAW data and coarser k-meshes, the spin–orbit part in its multicollinear form, which we trust less, differed from the projected form's by a median of 21%, and had the other sign for 6. In the projected form, second variation came within 10% of self-consistent runs for 56 of the 58 of those that had both."}, "notes": ["With so heavy an element, second variation can be a third off a self-consistent result.", "The anisotropy is for 0 K, and includes the dipolar energy. We haven't tested the orbital moments against measurements.", "The remaining notes are on the crystal's structure and ground state.", "r²SCAN puts the magnetic metals Cr, Fe and Co too low in energy beside many of their compounds, so one that has been made can seem unstable, most of all where that element is among its competing phases.", "r²SCAN can give a metal moments that are too large, or that the real one lacks, and can choose the wrong order."], "values": {"anisotropy_constant_MJ_per_m3": 0.68, "anisotropy_energy_meV_per_magnetic_atom": 0.41, "easy_axis": "b", "hard_axis": "a", "direction_is_clear_of_the_k_point_error": true, "spin_magnetisation_T": 0.12, "orbital_moments_μB": {"spins along b": {"Y": -0.001, "Co": 0.098, "Ir": 0.026}, "spins along c": {"Y": -0.004, "Co": 0.074, "Ir": 0.019}}}, "structure": {"cell": {"a": 4.199, "b": 8.406, "c": 5.49}, "sites": [["Y", "4d", 0, 0.2944, 0], ["Co", "2a", 0, 0, 0.2634], ["Ir", "2a", 0, 0, 0.7071], ["Ga", "2b", 0, 0.5, 0.5075]], "relaxed_in": "r²SCAN", "starting_structure": "a calculated one from the Open Quantum Materials Database"}, "ground_state": {"method": "r²SCAN", "program": "dft", "energy_above_hull_meV_per_atom": 51, "magnetic_order": "ferromagnetic"}, "notes_on_the_results": {"notes": ["Spin–orbit coupling is added to the collinear state by second variation. In r²SCAN the spin moments within atomic spheres are Y −0.06, Co 1.25, Ir 0.12 μB.", "The easiest direction is b. Spins along c cost 0.41 meV per magnetic atom more, and along a, the hardest, 0.73. The barrier between the first two is K = 0.68 MJ/m³, to within about 0.16 from the k-points and how they are summed.", "In meV per magnetic atom, the energy along c less that along b is made of +0.55 from spin–orbit coupling in second variation with smearing, −0.14 from removing the smearing and +0.00 from the dipolar fields between the atoms (without a sample's shape). Half the change in each element's spin–orbit energy is Y −0.01, Co −0.02, Ir +0.48, Ga +0.04. That splits what two elements cause together equally between them, and would add up to the first part if second order were exact.", "Orbital moments are means over a site's atoms, projected on orthogonalised (Löwdin) atomic orbitals, in second variation, and positive where parallel to the atom's spin.", "The anisotropy field 2|K|/M would be 13.8 T and the hardness 7.49, but no field, magnetic hardness or energy product is given as a value where μ₀M is under 0.2 T.", "The dipolar part is summed over the spin density of the run without spin–orbit coupling. It leaves out each atom's field on itself, taking an atom to be all the points that lie nearest to it.", "In its projected form, r²SCAN sees the spin density only along the direction that is being tested, so a tilt of the spins away from that direction has no exchange field.", "The finest k-mesh has 14,580 points. The directions' energies are summed on it by tetrahedra, which have no smearing but converge more slowly with the k-mesh. The density, the spin and orbital moments and the elements' shares have a Gaussian smearing of 0.1 eV. The PAW data and the cutoff, of 627 eV, are the defaults of the DFT code."]}, "run_times": {"this_property": ["r²SCAN single point (5 atoms, 540 k-points, spin-polarised): 59 s on 4 vCPUs (Intel Xeon).", "NumPy and SciPy, dipolar sum over the spin density: 4 s on 4 vCPUs (Intel Xeon).", "r²SCAN single point with force-theorem magnetic anisotropy, continued from the converged state, 2 runs (5 atoms, 540 k-points, spin-polarised): 6.8 min (4,320-point k-mesh for the non-self-consistent bands) and 14 min (14,580-point k-mesh for the non-self-consistent bands) on 4 vCPUs (Intel Xeon).", "Together these used 88 vCPU-minutes."]}}